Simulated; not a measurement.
{"formula": "ZrNb2Tc3", "space_group": "P4/mmm", "property": "optical response and colour of a metal", "method": {"name": "r²SCAN", "program": "dft", "known_error": "In our tests on 21 metals, its reflectance near 633 nm missed the measured one by 4 percentage points in the median, but by 19 to 28 in copper, TiN and AuAl₂, and in an earlier test by 38 in VN."}, "notes": ["The spectrum is that of independent particles, without local fields or spin–orbit coupling. The free electrons' damping isn't calculated, but taken as 0.1 eV. The transitions between bands are smeared by 0.1 eV, and their lifetimes, which would smooth peaks and dips, are left out.", "A reflectance is a flat surface's at normal incidence, and the colour is that of its mirror reflection in daylight. They and ε are means over polarisations. The film is free-standing and has that mean ε, and the sunlight is AM1.5G. The sphere is far smaller than the wavelength, and a value for a range is a mean over photon energy.", "The lowest plasmon is taken as the first energy at which ε₁ rises through zero with an ε₂ under 2, or under 5 if that zero is sharp. The strongest peak of energy loss can lie far higher. Over 8 eV ε₁ often grazes zero, so the plasmon can be many eV wide, and another zero could have counted. Its energy hasn't been tested against measurement."], "structure": {"cell": {"a": 3.201, "c": 9.666}, "sites": [["Zr", "1a", 0, 0, 0], ["Nb", "2g", 0, 0, 0.3348], ["Tc", "1d", 0.5, 0.5, 0.5], ["Tc", "2h", 0.5, 0.5, 0.1766]], "relaxed_in": "r²SCAN", "starting_structure": "a calculated one from the Open Quantum Materials Database"}, "values": {"unscreened_plasma_energy_of_free_electrons_eV": 5.89, "least_unscreened_plasma_energy_over_polarisations_eV": 5.61, "polarisation_of_plasmon_and_onset": "none, as they are those of the mean ε", "lowest_plasmon_eV": 11.63, "interband_onset_eV": null, "reflectance_percent": {"450 nm": 59, "550 nm": 63, "633 nm": 63, "650 nm": 61}, "permittivity_at_633_nm": {"ε1": 22, "ε2": 47}, "interband_ε2": {"0.5 eV": 23, "0.75 eV": 16, "1 eV": 14, "1.25 eV": 18, "1.5 eV": 21, "2 eV": 49, "3 eV": 30, "5 eV": 18}, "colour_CIELAB": {"L*": 83, "a*": 0, "b*": 3, "C*": 3}, "sunlight_absorbed_by_an_opaque_piece_percent": 40, "daylight_through_a_10_nm_film_percent": 10, "width_of_hyperbolic_range_eV": 0.0, "absorption_of_a_small_sphere_in_water_um2_per_um3": {"400 to 700 nm": 7.1, "700 to 1350 nm": 4.2}, "mean_interband_ε2_from_800_to_2500_nm": 17}, "ground_state": {"method": "r²SCAN", "program": "dft", "energy_above_hull_meV_per_atom": 0, "magnetic_order": "none"}, "notes_on_the_results": {"notes": ["The free electrons' plasma energy is 5.89 eV (6.0 across c and 5.6 along c). The mean ε₁ first rises through zero at 1.06 eV, but with an ε₂ of 17 that is too damped to count as a plasmon. The lowest zero that is sharp, or has little loss, is the plasmon at 11.63 eV.", "Up to 8 eV, the mean ε₂ of the transitions between bands has a local peak of 49 at 2.0 eV. It is already over 1 at 0.3 eV, the lowest energy that is looked at, so no onset is given. A clear window, in which it stays under 1 just above the plasmon, is looked for only where the plasmon lies under 5 eV.", "Between 0.5 and 5 eV, a small sphere of it in water absorbs with its most prominent peak at 1.04 eV, where its cross-section for each volume is 6.7 μm² per μm³ and ε is −1.5 + 13i. By 5 eV that cross-section has risen further, to 28. The sphere's plasmon needs ε₁ near −3.5 and a small ε₂.", "From 2.93 eV to 3.19 eV, ε₁ is negative for one polarisation and positive for another. But to count as hyperbolic it has to be larger in size than ε₂ in both, and no such range is 0.05 eV wide. Within that stretch it comes nearest at 2.95 eV, where ε is 0.47 + 30i across c and −0.47 + 32i along c."]}, "run_times": {"this_property": ["r²SCAN single point with independent-particle optics (6 atoms, 588 k-points, 147-point k-mesh for the optics, 104 bands, k·p interpolation between the k-points): 48 s on 4 vCPUs (Intel Xeon)."]}}